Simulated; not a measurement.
{"formula": "Hf2MoCr3", "space_group": "R-3m", "property": "relaxed structure and formation energy", "method": {"name": "r²SCAN", "program": "dft", "known_error": "On magnetic metals in our tests, it missed measured formation enthalpies by 0.08 eV per atom and volumes by 2% on average. Its competing phases and elements may have used any of our builds. Put on one zero, their energies agreed within 0.13 meV per atom in nine of ten, but about one magnetic run in fifty ended in another state."}, "notes": ["A learned potential took the relaxation's first steps, and DFT finished it. No distortion of lower symmetry was looked for, except any that an order of spins or orbitals brings, so the crystal may be unstable against one.", "The values with spin–orbit coupling rest on a further run, with no atom moved and the spins started along c. All the others leave it out.", "The hull is built from a list of measured and predicted phases of these elements, in the same method. Most of those were relaxed by a learned potential and then loosely by DFT, which in a few left the potential's cell as it was.", "In our tests the cohesive energies of 22 transition metals missed by 0.4 eV per atom on average, and a compound carries its elements' errors in proportion.", "The states at the Fermi level are averaged over about 0.1 eV.", "Our list of phases has no other structure of this formula, so none was compared.", "r²SCAN puts the magnetic metals Cr, Fe and Co too low in energy beside many of their compounds, so one that has been made can seem unstable, most of all where that element is among its competing phases. In our tests, the formation energies of CoSb, Co₂P, Zr₂Co, HfCo₂, FeGe, FeSi and Cr₃Si lay about 0.1 to 0.2 eV per atom above measured ones, but those of Pt's alloys with Cr or Fe (CrPt₃, FePt, FePt₃ and Fe₃Pt) lay about as far below.", "r²SCAN can give a metal moments that are too large, or that the real one lacks, and can choose the wrong order."], "caution": "Some of these results are doubtful; see the notes after them.", "values": {"formation_energy_eV_per_atom": 0.041, "energy_above_hull_meV_per_atom": 83, "cohesive_energy_eV_per_atom": 4.76, "band_gap_eV": 0.0, "states_at_fermi_level_per_eV_per_atom": 0.56, "unenhanced_sommerfeld_coefficient_mJ_per_K2_per_mol_of_atoms": 1.33, "density_g_per_cm3": 10.6, "volume_Å3_per_atom": 15.9, "magnetic_order": "antiferromagnetic", "kind_of_order_is_decided_in_this_method": true, "net_moment_μB_per_formula_unit": 0.0, "formation_energy_with_spin_orbit_eV_per_atom": 0.037, "band_gap_with_spin_orbit_eV": 0.0, "states_at_fermi_level_with_spin_orbit_per_eV_per_atom": 0.57, "dimensions_of_bonding": 3, "is_polar": false, "nearest_neighbours_Å": {"Mo–Cr": 2.56, "Hf–Cr": 3.0}, "neighbours": {"Hf": "9 Cr (6 at 3.00 and 3 at 3.01 Å), 3 Mo at 3.01 Å and 4 Hf (1 at 3.13 and 3 at 3.15 Å)", "Mo": "6 Cr at 2.56 Å and 6 Hf at 3.01 Å [icosahedron]", "Cr": "2 Mo at 2.56 Å, 4 Cr at 2.56 Å and 6 Hf (4 at 3.00 and 2 at 3.01 Å) [icosahedron]"}, "lowest_mixture_of_other_formulas": [{"formula": "Cr", "share_of_atoms": 0.5}, {"formula": "HfMo2", "space_group": "Fd-3m", "share_of_atoms": 0.25, "formation_energy_eV_per_atom": -0.166, "structure_is_from": "the Materials Project"}, {"formula": "Hf", "share_of_atoms": 0.25}], "energy_above_that_mixture_meV_per_atom": 83}, "structure": {"cell": {"a": 5.129, "c": 12.561}, "sites": [["Hf", "6c", 0, 0, 0.3756], ["Mo", "3a", 0, 0, 0], ["Cr", "9d", 0.5, 0, 0.5]], "relaxed_in": "r²SCAN", "before_relaxation": {"source": "a calculated one from the Alexandria database", "space_group": "R-3m", "cell": {"a": 5.093, "c": 12.586}, "sites": [["Hf", "6c", 0, 0, 0.376], ["Mo", "3a", 0, 0, 0], ["Cr", "9d", 0.5, 0, 0.5]]}}, "notes_on_the_results": {"notes": ["The formation energy is relative to hcp Hf, bcc Mo and antiferromagnetic bcc Cr.", "In its magnetic order, a distortion strains the crystal by up to 1.8% and shifts atoms by up to 0.01 Å, which is averaged out in the structure that is given."]}, "run_times": {"relaxation_and_ground_state": ["The learned potential PET-OMat, first guess at the structure, which DFT may not use (6 atoms): 6 s on 4 vCPUs (Intel Xeon).", "r²SCAN single point, 12 runs: from 6 s (6 atoms, 392 k-points, light settings) to 49 s (12 atoms, 200 k-points, spin-polarised, light settings) on 4 vCPUs (AMD EPYC), summing to 3.2 min.", "r²SCAN single point, 9 runs (12 atoms, spin-polarised): from 17 s (196 k-points, light settings) to 60 s (216 k-points, light settings) on 16 vCPUs (AMD EPYC), summing to 6.0 min.", "r²SCAN relaxation, 2 runs (6 atoms, 432 k-points): 13 s (5 steps) and 16 s (6 steps) on 4 vCPUs (AMD EPYC).", "r²SCAN relaxation, 5 runs: from 11 s (6 atoms, 1,024 k-points, 4 steps) to 53 s (12 atoms, 200 k-points, spin-polarised, 9 steps) on 16 vCPUs (AMD EPYC), summing to 2.6 min.", "r²SCAN single point, 4 runs (6 atoms, spin-polarised): from 29 s (400 k-points, light settings) to 47 s (98 k-points) on 4 vCPUs (AMD EPYC), summing to 2.3 min.", "r²SCAN single point with band energies (12 atoms, 490 k-points, bands at 338 k-points, spin-polarised): 1.7 min on 16 vCPUs (AMD EPYC).", "r²SCAN single point with density of states (12 atoms, 96 k-points, 768-point k-mesh for the density of states, spin-polarised): 36 s on 16 vCPUs (AMD EPYC).", "r²SCAN+SOC single point with density of states (12 atoms, 96 k-points, 768-point k-mesh for the density of states): 99 s on 16 vCPUs (AMD EPYC).", "Together these used 3.7 vCPU-hours."]}}